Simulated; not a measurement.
{"formula": "Fe2ZrSi", "space_group": "Fm-3m", "property": "orbital make-up of the electronic states", "method": {"name": "r²SCAN, with Löwdin's projections of the states", "program": "our DFT code", "known_error": "In our tests on 61 crystals, our DFT code and VASP agreed within 0.05 eV on a centre and 1 point on a share nine times in ten, but another choice of orbitals often changes a share by 10 to 60% of itself, and typically moves a centre by 0.1 eV, or by 0.3 for an early metal's d and 0.7 for a metal's p."}, "notes": ["Our DFT code projects the states on free atoms' orbitals, made orthogonal by Löwdin's method, and our own script averages over energy, so counts and shares are approximate.", "A shell's centre is the mean energy of the middle 80% of its filled states, over all its element's atoms, and its marks are the means around their 10% and 90% points. Its count includes its share of the bonds, so a formally empty shell has one too.", "Energies are from the valence-band top, and states are counted down to −12 eV, or −17 for Zr 4d and Si 3p. A shell may have gaps between its marks, so its centre is a mean and needn't be a level. Weight in a distant band can pull a mark far out, and the centre too.", "The shares of the highest filled and the lowest empty state are means over any states that are degenerate with them. Those within 0.3 eV can differ, since a flatter band nearby can outweigh that state.", "The rest of the states lies in shells that aren't named, such as most elements' outer s, or in no orbital, as between the atoms. Most metals' empty p shells aren't projected on, so their neighbours' counts and shares take in part of that weight.", "The remaining notes are on the crystal's structure and ground state.", "r²SCAN puts the magnetic metals Cr, Fe and Co too low in energy beside many of their compounds, so one that has been made can seem unstable, most of all where that element is among its competing phases.", "In an intermetallic compound, boride, carbide or silicide of a transition metal, the gap in r²SCAN can be too wide as well as too narrow."], "values": {"filled_shells": {"Fe 3d": {"electrons_per_atom": 7.1, "centre_eV": -1.48, "lower_mark_eV": -3.4, "upper_mark_eV": -0.5}, "Zr 4d": {"electrons_per_atom": 3.3, "centre_eV": -2.85, "lower_mark_eV": -6.2, "upper_mark_eV": -1.3}, "Si 3p": {"electrons_per_atom": 3.0, "centre_eV": -3.98, "lower_mark_eV": -5.5, "upper_mark_eV": -1.7}}, "shares_within_0.3_eV_of_the_valence_band_top_percent": {"Fe 3d": 80, "Si 3p": 9, "Zr 4d": 4, "the rest": 7}, "shares_within_0.3_eV_of_the_conduction_band_bottom_percent": {"Fe 3d": 90, "Si 3p": 5, "Zr 4d": 4, "the rest": 1}, "shares_of_the_highest_filled_state_percent": {"Fe 3d": 69, "Zr 4d": 22, "the rest": 9}, "shares_of_the_lowest_empty_state_percent": {"Fe 3d": 100}}, "structure": {"cell": {"a": 5.891}, "sites": [["Fe", "8c", 0.25, 0.25, 0.25], ["Zr", "4a", 0, 0, 0], ["Si", "4b", 0.5, 0.5, 0.5]], "relaxed_in": "r²SCAN", "starting_structure": "a calculated one from the Open Quantum Materials Database"}, "ground_state": {"method": "r²SCAN", "program": "our DFT code", "energy_above_hull_meV_per_atom": 257, "magnetic_order": "none"}, "run_times": {"this_property": ["Our DFT code, r²SCAN single point with density of states (4 atoms, 9×9×9 k-mesh, 16×16×16 k-mesh for the density of states): 7 s on 4 vCPUs (AMD EPYC)."]}}